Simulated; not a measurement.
{"formula": "BaPd3Ag2", "space_group": "P6/mmm", "property": "plasma frequency and Fermi velocity", "method": {"name": "r²SCAN", "program": "The DFT code and BoltzTraP2 26.3.1", "known_error": "In our tests on 28 metals, its plasma frequencies missed the measured ones by 13% in the median and were mostly too high, most of all in the magnets Fe and FeSn, at 1.7 and 2.6 times the measured."}, "notes": ["BoltzTraP2 interpolated the bands from 840 irreducible k-points. The sums over the Fermi surface are at 300 K, without spin–orbit coupling. The plasma frequency is Drude's, unscreened. All electrons are taken to have one mean free path λ, which isn't calculated. Correlations that make electrons heavier are left out."], "values": {"plasma_frequency_eV": 3.68, "rms_fermi_velocity_1e5_m_per_s": 5.75, "resistivity_times_mean_free_path_1e-16_ohm_m2": 22.3, "lowest_plasma_frequency_eV": 3.48, "highest_plasma_frequency_eV": 4.04, "resistivity_times_mean_free_path_along_best_axis_1e-16_ohm_m2": 21.8, "resistivity_times_mean_free_path_along_worst_axis_1e-16_ohm_m2": 22.6}, "structure": {"cell": {"a": 5.662, "c": 4.419}, "sites": [["Ba", "1a", 0, 0, 0], ["Pd", "3g", 0.5, 0, 0.5], ["Ag", "2c", "1/3", "2/3", 0]], "relaxed_in": "r²SCAN", "starting_structure": "a calculated one from the Alexandria database"}, "ground_state": {"method": "r²SCAN", "program": "dft", "energy_above_hull_meV_per_atom": 4, "magnetic_order": "none"}, "notes_on_the_results": {"notes": ["The plasma frequency is 3.48 eV in the ab plane and 4.04 along c, with a root mean square of 3.68. On their own k-mesh, these sums have 0.32 states per eV and atom at the Fermi level.", "The resistivity times λ is 22.6 × 10⁻¹⁶ Ω m² in the ab plane and 21.8 along c, with a harmonic mean of 22.3."]}, "run_times": {"this_property": ["r²SCAN single point with band energies, 2 runs (6 atoms, 441 k-points): 11 s (bands at 152 k-points) and 16 s (bands at 60 k-points) on 4 vCPUs (AMD EPYC).", "r²SCAN single point with band energies, 5 runs (6 atoms, 441 k-points): from 11 s (bands at 330 k-points) to 15 s (bands at 840 k-points) on 16 vCPUs (AMD EPYC), summing to 65 s.", "BoltzTraP2, band interpolation and Boltzmann transport, 4 runs (6 atoms): from 6 s (3 bands, 60 irreducible k-points) to 13 s (4 bands, 840 irreducible k-points) on 4 vCPUs (AMD EPYC), summing to 33 s.", "Together these used 21 vCPU-minutes."]}}